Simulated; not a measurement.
{"formula": "Ni3AgZn4", "space_group": "R-3m", "property": "plasma frequency and Fermi velocity", "method": {"name": "r²SCAN", "program": "The DFT code and BoltzTraP2 26.3.1", "known_error": "In our tests on 28 metals, its plasma frequencies missed the measured ones by 13% in the median and were mostly too high, most of all in the magnets Fe and FeSn, at 1.7 and 2.6 times the measured."}, "notes": ["BoltzTraP2 interpolated the bands from 512 irreducible k-points. The sums over the Fermi surface are at 300 K, without spin–orbit coupling. The plasma frequency is Drude's, unscreened. All electrons are taken to have one mean free path λ, which isn't calculated. Correlations that make electrons heavier are left out."], "structure": {"cell": {"a": 4.124, "c": 20.446}, "sites": [["Ni", "3a", 0, 0, 0], ["Ni", "6c", 0, 0, 0.2507], ["Ag", "3b", 0, 0, 0.5], ["Zn", "6c", 0, 0, 0.1183], ["Zn", "6c", 0, 0, 0.3705]], "relaxed_in": "r²SCAN", "starting_structure": "a calculated one from the Alexandria database"}, "values": {"plasma_frequency_eV": 6.31, "rms_fermi_velocity_1e5_m_per_s": 6.45, "resistivity_times_mean_free_path_1e-16_ohm_m2": 8.28, "lowest_plasma_frequency_eV": 6.21, "highest_plasma_frequency_eV": 6.36, "resistivity_times_mean_free_path_along_best_axis_1e-16_ohm_m2": 8.12, "resistivity_times_mean_free_path_along_worst_axis_1e-16_ohm_m2": 8.63}, "ground_state": {"method": "r²SCAN", "program": "dft", "energy_above_hull_meV_per_atom": 74, "magnetic_order": "none"}, "notes_on_the_results": {"notes": ["The plasma frequency is 6.36 eV in the ab plane and 6.21 along c, with a root mean square of 6.31. On their own k-mesh, these sums have 0.46 states per eV and atom at the Fermi level.", "The resistivity times λ is 8.12 × 10⁻¹⁶ Ω m² in the ab plane and 8.63 along c, with a harmonic mean of 8.28."]}, "run_times": {"this_property": ["r²SCAN single point with band energies, 2 runs (8 atoms, 500 k-points): 16 s (bands at 98 k-points) and 23 s (bands at 213 k-points) on 4 vCPUs (AMD EPYC).", "r²SCAN single point with band energies, 3 runs (8 atoms, 500 k-points): from 10 s to 13 s (both of those: bands at 320 k-points) on 16 vCPUs (AMD EPYC), summing to 33 s.", "BoltzTraP2, band interpolation and Boltzmann transport, 3 runs (8 atoms): from 10 s (5 bands, 512 irreducible k-points) to 15 s (6 bands, 98 irreducible k-points) on 4 vCPUs (AMD EPYC), summing to 37 s.", "Together these used 14 vCPU-minutes."]}}